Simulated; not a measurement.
{"formula": "Ba5Pd6Ge6", "space_group": "Im-3m", "property": "optical response and colour of a metal", "method": {"name": "r²SCAN", "program": "dft", "known_error": "In our tests on 21 metals, its reflectance near 633 nm missed the measured one by 4 percentage points in the median, but by 19 to 28 in copper, TiN and AuAl₂, and in an earlier test by 38 in VN."}, "notes": ["The spectrum is that of independent particles, without local fields or spin–orbit coupling. The free electrons' damping isn't calculated, but taken as 0.1 eV. The transitions between bands are smeared by 0.1 eV, and their lifetimes, which would smooth peaks and dips, are left out.", "A reflectance is a flat surface's at normal incidence, and the colour is that of its mirror reflection in daylight. They and ε are means over polarisations. The film is free-standing and has that mean ε, and the sunlight is AM1.5G. The sphere is far smaller than the wavelength, and a value for a range is a mean over photon energy.", "The lowest plasmon is taken as the first energy at which ε₁ rises through zero with an ε₂ under 2, or under 5 if that zero is sharp. The strongest peak of energy loss can lie far higher. Over 8 eV ε₁ often grazes zero, so the plasmon can be many eV wide, and another zero could have counted. Its energy hasn't been tested against measurement."], "values": {"unscreened_plasma_energy_of_free_electrons_eV": 3.26, "lowest_plasmon_eV": 11.45, "interband_onset_eV": null, "reflectance_percent": {"450 nm": 40, "550 nm": 44, "633 nm": 41, "650 nm": 40}, "permittivity_at_633_nm": {"ε1": 9.5, "ε2": 13}, "interband_ε2": {"0.5 eV": 27, "0.75 eV": 9.4, "1 eV": 4.5, "1.25 eV": 3.9, "1.5 eV": 6.1, "2 eV": 13, "3 eV": 10, "5 eV": 5.6}, "colour_CIELAB": {"L*": 71, "a*": -2, "b*": 2, "C*": 3}, "sunlight_absorbed_by_an_opaque_piece_percent": 57, "daylight_through_a_10_nm_film_percent": 32, "absorption_of_a_small_sphere_in_water_um2_per_um3": {"400 to 700 nm": 15, "700 to 1350 nm": 10}, "mean_interband_ε2_from_800_to_2500_nm": 8.1}, "structure": {"cell": {"a": 9.378}, "sites": [["Ba", "2a", 0, 0, 0], ["Ba", "8c", 0.25, 0.25, 0.25], ["Pd", "12d", 0.25, 0, 0.5], ["Ge", "12e", 0.3665, 0, 0]], "relaxed_in": "r²SCAN", "starting_structure": "a guess, made by putting other elements into another crystal's structure, and relaxing or resizing it with learned potentials"}, "ground_state": {"method": "r²SCAN", "program": "dft", "energy_above_hull_meV_per_atom": 72, "magnetic_order": "none"}, "notes_on_the_results": {"notes": ["The mean ε₁ first rises through zero at 1.14 eV, but with an ε₂ of 4.4 that is too damped to count as a plasmon. With such a loss a zero counts only if its width is under a fifth of its energy, and this one's width is 0.25 eV, which depends on the assumed damping. The lowest zero that is sharp, or has little loss, is the plasmon at 11.45 eV.", "Up to 8 eV, the mean ε₂ of the transitions between bands has a local peak of 15 at 2.2 eV. It is already over 1 at 0.3 eV, the lowest energy that is looked at, so no onset is given. A clear window, in which it stays under 1 just above the plasmon, is looked for only where the plasmon lies under 5 eV.", "Between 0.5 and 5 eV, a small sphere of it in water absorbs with its most prominent peak at 1.07 eV, where its cross-section for each volume is 22 μm² per μm³ and ε is −2.5 + 4.9i. By 5 eV that cross-section has risen further, to 66. The sphere's plasmon needs ε₁ near −3.5 and a small ε₂."]}, "run_times": {"this_property": ["r²SCAN single point with independent-particle optics (17 atoms, 6×6×6 k-mesh, 292 bands, k·p interpolation between the k-points): 3.3 min on 4 vCPUs (Intel Xeon)."]}}